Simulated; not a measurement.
{"formula": "CdBeS2", "space_group": "I-42d", "property": "dielectric response", "method": {"name": "r²SCAN perturbation theory, at 0 K", "program": "dft", "known_error": "In our tests against measurements, in r²SCAN, electronic permittivities of main-group and closed-shell compounds were typically 4% too high (65 crystals), and static ones under 20 were 4% off (85, mostly measured at room temperature)."}, "notes": ["The indices and the reflectance, at normal incidence, hold well below the gap and above the vibrations, and the polarisability is by Clausius and Mossotti's relation. A single permittivity is a mean over directions, and the single index and the reflectance follow from the mean electronic permittivity. The principal indices are listed lowest first, and the birefringence is their spread.", "Tensors have x along a and y in the plane of a and b, and a Born tensor is that of the atom at its site's listed position, with a row for each direction of the field.", "The listed frequencies are harmonic, at Γ and transverse, with each degenerate set given once. Stability away from Γ wasn't calculated.", "The static permittivity is for a cell that keeps its shape, so it leaves out any part from a piezoelectric strain.", "The remaining notes are on the crystal's structure and ground state.", "The gap in r²SCAN is typically 20 to 30% too narrow, by our tests."], "structure": {"cell": {"a": 5.47, "c": 10.183}, "sites": [["Cd", "4a", 0, 0, 0], ["Be", "4b", 0, 0, 0.5], ["S", "8d", 0.3137, 0.25, 0.125]], "relaxed_in": "r²SCAN", "starting_structure": "a calculated one from the Alexandria database"}, "values": {"static_permittivity": 8.9, "electronic_permittivity": 5.37, "ionic_permittivity": 3.54, "refractive_index": 2.32, "principal_refractive_indices": [2.26, 2.345, 2.345], "birefringence": 0.086, "reflectance_below_the_gap": 0.158, "electronic_polarisability_Å3_per_formula_unit": 10.8, "static_permittivity_tensor": [[8.86, 0, 0], [0, 8.86, 0], [0, 0, 8.98]], "electronic_permittivity_tensor": [[5.5, 0, 0], [0, 5.5, 0], [0, 0, 5.11]], "born_charges_e": [{"site": "Cd", "mean": 2.15, "tensor": [[2.24, -0.13, 0], [0.13, 2.24, 0], [0, 0, 1.99]]}, {"site": "Be", "mean": 1.81, "tensor": [[1.78, 0.18, 0], [-0.18, 1.78, 0], [0, 0, 1.86]]}, {"site": "S", "mean": -1.98, "tensor": [[-1.95, 0, 0], [0, -2.07, 0.31], [0, 0.25, -1.93]]}], "infrared_active_frequencies_cm-1": [77, 122, 177, 273, 289, 300, 468, 492, 519], "permittivity_that_each_adds": [0.04, 0.62, 1.09, 0.1, 0.15, 0.2, 0.13, 0.47, 0.73], "other_optical_frequencies_cm-1": [90, 293, 301, 317, 338, 527], "highest_polar_longitudinal_frequency_cm-1": 575}, "ground_state": {"method": "r²SCAN", "program": "dft", "energy_above_hull_meV_per_atom": 36, "magnetic_order": "none"}, "notes_on_the_results": {"notes": ["Of the 3.54 that the ions add to the mean permittivity, 1.09 comes from the vibration at 177 cm⁻¹ (kinetic energy 55% S, 33% Cd and 12% Be), 0.73 from that at 519 cm⁻¹ (90% Be and 10% S) and 0.62 from that at 122 cm⁻¹ (50% S, 35% Cd and 14% Be). The polar vibrations' mean frequency, weighted by what each adds and taken over inverse squares, is 200 cm⁻¹. That leaves out those under 122 cm⁻¹, which together add only 0.04.", "The lowest optical vibration's kinetic energy is 85% Cd and 15% S, and the highest one's 97% Be."]}, "run_times": {"this_property": ["r²SCAN DFPT Γ-point phonons, permittivity and Born charges with their ground state (8 atoms, 5×5×5 k-mesh, further k-points of its own for the field's response): 19 s on 16 vCPUs (AMD EPYC)."]}}